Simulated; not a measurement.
{"formula": "TlCu2ZrCl8", "space_group": "P-1", "property": "relaxed structure and formation energy", "method": {"name": "r²SCAN+rVV10", "program": "our DFT code"}, "notes": ["The values with spin–orbit coupling rest on a further run, with no atom moved and the spins started along c. All the others leave it out. In our tests on six compounds, our DFT code and VASP differed by 0.01 eV per atom on average in the coupling's effect on the formation energy.", "The hull is built from a list of measured and predicted phases of these elements, in the same method. Most of those were relaxed by a learned potential and then loosely by DFT, which in a few left the potential's cell as it was.", "In our tests the cohesive energies of 22 transition metals missed by 0.4 eV per atom on average, and a compound carries its elements' errors in proportion.", "Without spin–orbit coupling, which lowers free atoms of Tl, Pb, Bi and Po, the cohesive energy is too high.", "A label such as Cl1 counts that element's sites, in the structure's order.", "Our list of phases has no other structure of this formula, so none was compared.", "r²SCAN binds monovalent Cu in halides too weakly against divalent Cu and the metal, by 0.3 to 0.5 eV for each Cu atom in our tests against measurement. So it makes the real CuCl, CuBr and CuI unstable, and halides with less Cu too stable.", "Its gap is called direct or indirect in the zone of the magnetic cell, which is twice as large as the crystal's primitive cell and folds its bands.", "Without a U, the gap in r²SCAN+rVV10 of a compound with moments on an open d shell can be several times too narrow.", "r²SCAN+rVV10 can choose the wrong magnetic order, or give one to a crystal that really has none."], "values": {"formation_energy_eV_per_atom": -1.409, "energy_above_hull_meV_per_atom": 37, "cohesive_energy_eV_per_atom": 3.67, "band_gap_eV": 0.37, "gap_is_direct": false, "least_direct_gap_eV": 0.46, "density_g_per_cm3": 3.81, "volume_Å3_per_atom": 25.66, "magnetic_order": "antiferromagnetic", "kind_of_order_is_decided_in_this_method": true, "net_moment_μB_per_formula_unit": 0.0, "formation_energy_with_spin_orbit_eV_per_atom": -1.393, "band_gap_with_spin_orbit_eV": 0.37, "dimensions_of_bonding": 3, "is_polar": false, "nearest_neighbours_Å": {"Cu–Cl": 2.21, "Zr–Cl": 2.42, "Tl–Cl": 3.13}, "neighbours": {"Tl": "8 Cl at 3.13 to 3.58 Å [2 more Cl at 3.98 Å]", "Cu": "4 Cl at 2.21 to 2.45 Å [CuCl₄, with angles of 96 to 147°]", "Zr": "6 Cl (2 at 2.42, 2 at 2.50 and 2 at 2.52 Å) [ZrCl₆ octahedron]", "Cl1": "1 Cu at 2.45 Å, 1 Zr at 2.52 Å (Cu–Cl–Zr 121°) and 1 Tl at 3.40 Å", "Cl2": "1 Zr at 2.42 Å and 1 Tl at 3.13 Å (Zr–Cl–Tl 107°)", "Cl3": "1 Cu at 2.25 Å and 1 Zr at 2.50 Å (Cu–Cl–Zr 105°)", "Cl4": "2 Cu at 2.21 and 2.28 Å (84° apart) and 2 Tl at 3.29 and 3.58 Å"}, "shortest_distances_of_other_pairs_Å": {"Cu–Cu": 3.0, "Cu–Zr": 3.78}, "lowest_mixture_of_other_formulas": [{"formula": "Tl2ZrCl6", "space_group": "P2_1/c", "share_of_atoms": 0.375, "formation_energy_eV_per_atom": -1.823, "structure_is_from": "Alexandria"}, {"formula": "Cu3Cl4", "space_group": "I-42m", "share_of_atoms": 0.292, "formation_energy_eV_per_atom": -0.725, "structure_is_from": "OQMD"}, {"formula": "ZrCl4", "space_group": "P2/c", "share_of_atoms": 0.208, "formation_energy_eV_per_atom": -2.161, "structure_is_from": "the Materials Project"}, {"formula": "CuCl2", "space_group": "C2/m", "share_of_atoms": 0.125, "formation_energy_eV_per_atom": -0.804, "structure_is_from": "the Materials Project"}], "energy_above_that_mixture_meV_per_atom": 37}, "structure": {"cell": {"a": 6.075, "b": 6.469, "c": 8.334, "alpha": 73.28, "beta": 79.83, "gamma": 83.29}, "sites": [["Tl", "1a", 0, 0, 0], ["Cu", "2i", 0.4779, 0.5268, 0.8184], ["Zr", "1g", 0, 0.5, 0.5], ["Cl", "2i", 0.0893, 0.5205, 0.7783], ["Cl", "2i", 0.1565, 0.8452, 0.3565], ["Cl", "2i", 0.3704, 0.2994, 0.446], ["Cl", "2i", 0.5098, 0.7669, 0.9656]], "relaxed_in": "r²SCAN+rVV10", "before_relaxation": {"source": "a calculated one from the Alexandria database", "space_group": "P-1", "cell": {"a": 6.297, "b": 6.986, "c": 8.722, "alpha": 69.82, "beta": 81.86, "gamma": 83.34}, "sites": [["Tl", "1a", 0, 0, 0], ["Cu", "2i", 0.4927, 0.5211, 0.8226], ["Zr", "1g", 0, 0.5, 0.5], ["Cl", "2i", 0.1238, 0.4813, 0.7684], ["Cl", "2i", 0.1471, 0.833, 0.3609], ["Cl", "2i", 0.3523, 0.3161, 0.4321], ["Cl", "2i", 0.4802, 0.7579, 0.9558]]}}, "notes_on_the_results": {"notes": ["DFT reaches this structure both by itself and after a learned potential has taken the relaxation's first steps. No distortion of lower symmetry was looked for, except any that an order of spins or orbitals brings, so the crystal may be unstable against one.", "Through its 8 Cl, Tl shares edges with 2 Tl, 2 Cu and 2 Zr, and corners with 6 Cu. Through its 4 Cl, Cu shares edges with 1 Tl and 1 Cu, and corners with 3 Tl and 2 Zr. Through its 6 Cl, Zr shares edges with 2 Tl, and corners with 4 Cu.", "The formation energy is relative to hcp Tl, fcc Cu, ω-Zr (lower in r²SCAN+rVV10 than its usual form) and Cl₂ molecules.", "Spin–orbit coupling changes the gap by at most a third, and on average narrows the direct gaps by under a third of the least one, so the bands are taken not to be inverted by it."], "on_the_method": {"known_error": "On compounds with a large volume per atom in our tests, it missed measured formation enthalpies by 0.06 eV per atom and volumes by 1.7% on average. Its competing phases and elements may have used any of our builds. Put on one zero, their energies agreed within 0.13 meV per atom in nine of ten, but about one magnetic run in fifty ended in another state."}}, "run_times": {"relaxation_and_ground_state": ["The learned potential PET-MAD, first guess at the structure, which DFT may not use (12 atoms): 19 s on 4 vCPUs (AMD EPYC).", "Our DFT code, r²SCAN+rVV10 single point, 33 runs: from 8 s (12 atoms, 32 k-points, spin-polarised) to 47 s (24 atoms, 48 k-points, spin-polarised, light settings) on 16 vCPUs (Intel Xeon), summing to 13 min.", "Our DFT code, r²SCAN+rVV10 relaxation, 6 runs (spin-polarised): from 13 s (12 atoms, 32 k-points, 2 steps) to 83 s (24 atoms, 72 k-points, 5 steps) on 16 vCPUs (Intel Xeon), summing to 4.5 min.", "Our DFT code, r²SCAN+rVV10 single point with band energies, 4 runs (24 atoms, spin-polarised): from 33 s (24 k-points, bands at 13 k-points) to 2.9 min (72 k-points, bands at 139 k-points) on 16 vCPUs (Intel Xeon), summing to 5.8 min.", "Our DFT code, r²SCAN+rVV10+SOC single point with band energies, 2 runs (24 atoms, 24 k-points): 74 s (bands at 13 k-points) and 1.9 min (with a search for the band edges over many further k-points) on 16 vCPUs (Intel Xeon).", "Together these used 7.1 vCPU-hours."]}}